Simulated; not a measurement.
{"formula": "Cu2ZnGeTe3S", "space_group": "Cm", "property": "band gap", "method": {"name": "HSE06, without phonons or spin–orbit coupling, but for the values that name the coupling", "program": "dft", "known_error": "In our tests on 80 compounds of Cu or Ag, HSE06 missed the measured gap by 0.35 eV on average, and was usually too narrow."}, "notes": ["The change that spin–orbit coupling makes to the gap is from HSE06 made self-consistent with it.", "Coordinates of k are in the reciprocal axes of the conventional cell.", "The remaining notes are on the crystal's structure and ground state.", "r²SCAN+rVV10 puts Cu's and Ag's filled d levels too high, so such a compound's gap is typically 0.6 to 1.1 eV too narrow, and can close."], "structure": {"cell": {"a": 8.185, "b": 8.263, "c": 7.051, "beta": 124.96}, "sites": [["Cu", "4b", 0, 0.2235, 0], ["Zn", "2a", 0.4655, 0, 0.4591], ["Ge", "2a", 0.0059, 0, 0.4673], ["Te", "2a", 0.613, 0, 0.2034], ["Te", "4b", 0.1221, 0.2503, 0.7407], ["S", "2a", 0.112, 0, 0.2246]], "relaxed_in": "r²SCAN+rVV10", "starting_structure": "a calculated one from the Open Quantum Materials Database"}, "values": {"band_gap_eV": 0.49, "gap_type": "indirect", "valence_top_at": "Γ", "conduction_bottom_at": "zone-boundary point k = (1, 0, −0.5)", "least_direct_gap_eV": 0.7, "least_direct_gap_at": "Γ", "band_gap_with_spin_orbit_eV": 0.38, "least_direct_gap_with_spin_orbit_eV": 0.61}, "ground_state": {"method": "r²SCAN+rVV10", "program": "dft", "energy_above_hull_meV_per_atom": 61, "band_gap_eV": 0.0, "band_gap_with_spin_orbit_eV": 0.0, "magnetic_order": "none"}, "run_times": {"this_property": ["HSE06 single point with band energies, 6 runs (8 atoms): from 20 s (45 k-points, bands at 3 k-points) to 53 s (60 k-points, bands at 5 k-points) on 16 vCPUs, summing to 3.6 min.", "HSE06 single point, 3 runs (8 atoms): from 40 s (45 k-points) to 2.0 min (75 k-points) on 16 vCPUs, summing to 3.6 min.", "HSE06+SOC single point with band energies, 2 runs (8 atoms, 60 k-points): 4.9 min (bands at 2 k-points) and 5.8 min (bands at 5 k-points) on 16 vCPUs (AMD EPYC).", "Together these used 4.8 vCPU-hours."]}}